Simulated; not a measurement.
{"formula": "RbLiTiCl6", "space_group": "P312", "property": "Bader charges", "method": {"name": "r²SCAN+rVV10, with Bader's analysis of the density", "program": "our DFT code", "known_error": "In our tests on over 100 crystals, our DFT code's and VASP's mean charges of an element differed by 0.01 e in the median, and by about 0.3 e at most, in perchlorates, where our DFT code's match a calculation with all the electrons."}, "notes": ["A Bader charge is not an oxidation state: in a salt it's usually smaller, and in an alloy it also counts how the atoms share the space.", "Our own script averages the atoms' charges, and gives any maximum of the density on a bond between two like atoms of a non-metal or metalloid to those atoms.", "The remaining notes are on the crystal's structure and ground state.", "The gap of a halide in r²SCAN+rVV10 is typically 25 to 35% too narrow, by our tests."], "structure": {"cell": {"a": 6.344, "c": 7.193}, "sites": [["Rb", "1a", 0, 0, 0], ["Li", "1d", "1/3", "2/3", 0.5], ["Ti", "1f", "2/3", "1/3", 0.5], ["Cl", "6l", 0.3778, 0.0203, 0.6893]], "relaxed_in": "r²SCAN+rVV10", "starting_structure": "a calculated one from the Alexandria database"}, "values": {"mean_charges_e": {"Rb": 0.89, "Li": 0.91, "Ti": 2.13, "Cl": -0.65}, "mean_basin_volumes_Å3": {"Rb": 28.4, "Li": 3.5, "Ti": 8.2, "Cl": 31.7}}, "ground_state": {"method": "r²SCAN+rVV10", "program": "our DFT code", "energy_above_hull_meV_per_atom": 46, "magnetic_order": "none"}, "notes_on_the_results": {"notes": ["The basins leave out 8% of the cell, where the density is under 0.001 electrons per bohr³."]}, "run_times": {"this_property": ["Our DFT code, r²SCAN+rVV10 single point with Bader charges (9 atoms, 192 k-points): 35 s on 4 vCPUs (Intel Xeon)."]}}